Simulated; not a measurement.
{"formula": "B4PoO8", "space_group": "C2/c", "property": "Bader charges", "method": {"name": "r²SCAN, with Bader's analysis of the density", "program": "our DFT code", "known_error": "In our tests on over 100 crystals, our DFT code's and VASP's mean charges of an element differed by 0.01 e in the median, and by about 0.3 e at most, in perchlorates, where our DFT code's match a calculation with all the electrons."}, "notes": ["Sites are numbered by element in the order of the structure's list, and are given only where an element's atoms differ by 0.05 e or more.", "A Bader charge is not an oxidation state: in a salt it's usually smaller, and in an alloy it also counts how the atoms share the space.", "Our own script averages the atoms' charges, and gives any maximum of the density on a bond between two like atoms of a non-metal or metalloid to those atoms.", "The values leave out spin–orbit coupling.", "The remaining notes are on the crystal's structure and ground state.", "Nearly all the compounds of Po from which the hull is built are copies of like elements' compounds, so a missing competing phase is likelier than usual.", "Without spin–orbit coupling, the gap in r²SCAN of a compound of Pb, Bi or Po can be far wider than the real one, as it is in PbTe and Bi₂Te₃.", "With spin–orbit coupling a gap in r²SCAN is usually too narrow, so it needn't be nearer the real one than the gap without."], "structure": {"cell": {"a": 15.864, "b": 4.24, "c": 7.359, "beta": 114.6}, "sites": [["B", "8f", 0.1406, 0.1828, 0.4933], ["B", "8f", 0.1956, 0.3036, 0.202], ["Po", "4e", 0, 0.5974, 0.25], ["O", "8f", 0.0506, 0.2717, 0.487], ["O", "8f", 0.1325, 0.3068, 0.3006], ["O", "8f", 0.1564, 0.1484, 0.0127], ["O", "8f", 0.2161, 0.3546, 0.667]], "relaxed_in": "r²SCAN", "starting_structure": "a guess, made by putting other elements into another crystal's structure, with its cell estimated from like compounds, by learned potentials and a fit to DFT's volumes"}, "values": {"mean_charges_e": {"B": 2.44, "Po": 2.54, "O": -1.54}, "charges_of_unlike_sites_e": {"O1": -1.38, "O2": -1.55, "O3": -1.6, "O4": -1.63}, "mean_basin_volumes_Å3": {"B": 1.1, "Po": 15.5, "O": 11.6}}, "ground_state": {"method": "r²SCAN", "program": "our DFT code", "energy_above_hull_meV_per_atom": 0, "magnetic_order": "none"}, "run_times": {"this_property": ["Our DFT code, r²SCAN single point with Bader charges (26 atoms, 200 k-points): 21 s on 16 vCPUs (Intel Xeon)."]}}